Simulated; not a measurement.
{"material": "amorphous In₈₉Hf₁₁ oxide", "nominal_atomic_percent": {"Hf": 4.31, "In": 34.83, "O": 60.86}, "how_its_cells_were_made": "The learned potential PET-MAD-S 1.6 cooled 6 melts of about 98 atoms (starting temperature 3100 to 3500 K) at 70 to 220 K/ps, with its pressure corrected to DFT's, to 45% of their starting temperature, and then to 300 K in a few ps. VASP, in r²SCAN+rVV10 without spin, then relaxed each glass's atoms and volume at 0 K. Springs kept the hot anions from pairing. So fast a quench leaves more disorder than a real glass has, and the composition may really crystallise or unmix.", "cell": "Number 3 of 5. One cell's values scatter about the glass's.", "atoms_in_the_cell": {"Hf": 4, "In": 36, "O": 62}, "structure": {"method": "A learned potential's quench, last relaxed in r²SCAN+rVV10 by our DFT code.", "cubic_cell_side_angstrom": 11.014, "positions_angstrom": {"Hf": [[2.84, 8.31, 3.46], [3.67, 8.0, 6.75], [2.12, 6.45, 9.18], [2.04, 5.24, 4.4]], "In": [[6.11, 1.46, 10.96], [3.82, 5.73, 1.61], [9.29, 7.08, 9.35], [6.05, 6.29, 3.98], [1.73, 2.5, 2.86], [4.23, 0.92, 7.82], [0.71, 9.64, 9.09], [7.68, 6.65, 6.71], [10.5, 4.85, 6.74], [5.33, 2.89, 3.64], [0.55, 7.51, 1.09], [5.71, 6.64, 9.25], [9.0, 10.26, 10.88], [9.64, 5.18, 3.65], [9.13, 9.93, 6.66], [9.53, 2.55, 1.18], [3.73, 9.4, 10.23], [5.99, 8.45, 1.43], [6.67, 9.75, 8.72], [7.1, 5.21, 1.08], [11.01, 10.61, 3.06], [5.75, 9.66, 5.06], [0.35, 4.17, 10.31], [3.87, 3.48, 10.32], [7.71, 4.08, 9.09], [0.34, 8.21, 6.01], [1.93, 3.06, 7.54], [4.77, 4.2, 6.76], [7.73, 0.46, 2.73], [3.9, 0.37, 2.11], [1.6, 1.17, 10.87], [8.76, 8.22, 3.25], [2.7, 0.17, 5.22], [9.67, 1.51, 8.48], [10.29, 2.21, 5.0], [7.2, 1.61, 6.28]], "O": [[0.14, 10.05, 7.19], [3.03, 4.19, 2.94], [8.63, 10.57, 8.76], [2.4, 1.14, 6.98], [7.35, 7.77, 8.49], [7.0, 9.46, 10.9], [3.56, 1.68, 3.76], [6.08, 3.56, 10.57], [2.75, 4.18, 5.93], [4.17, 10.03, 6.55], [6.95, 9.55, 3.33], [2.06, 6.58, 2.51], [10.14, 6.84, 2.48], [0.92, 0.98, 4.4], [10.76, 0.44, 10.08], [9.55, 7.84, 7.13], [0.16, 6.2, 10.41], [3.76, 1.72, 0.35], [5.65, 4.52, 4.96], [5.36, 0.25, 9.42], [9.53, 3.19, 10.05], [0.57, 2.96, 1.06], [7.0, 10.35, 6.57], [9.03, 5.42, 8.01], [4.76, 8.55, 8.66], [4.02, 10.01, 3.81], [2.87, 5.23, 10.74], [1.75, 2.82, 9.63], [5.2, 6.74, 0.23], [6.35, 5.21, 7.78], [9.96, 9.33, 4.65], [9.31, 9.9, 1.95], [3.82, 6.24, 8.04], [3.14, 6.86, 5.05], [7.68, 2.24, 8.21], [9.17, 4.0, 5.31], [5.83, 1.2, 1.99], [9.68, 1.4, 3.01], [2.09, 9.07, 5.23], [2.03, 8.09, 10.46], [7.78, 5.85, 10.29], [5.65, 7.63, 5.82], [1.72, 0.58, 1.85], [4.63, 7.4, 2.87], [0.33, 6.17, 5.29], [1.05, 5.04, 8.23], [1.83, 7.92, 7.74], [5.57, 4.64, 2.31], [5.2, 2.03, 6.3], [10.9, 2.78, 7.15], [9.2, 0.98, 6.27], [4.0, 3.09, 8.34], [2.44, 10.78, 9.49], [8.66, 4.19, 2.05], [10.28, 8.62, 10.38], [4.19, 9.54, 1.17], [8.11, 6.6, 4.68], [7.27, 7.01, 2.23], [7.03, 1.74, 4.23], [1.23, 9.02, 2.45], [8.12, 1.1, 0.58], [0.48, 3.86, 3.96]]}}, "density": {"method": "The volume that VASP's r²SCAN+rVV10 gave after the learned potential's quench.", "known_error": "It was 4% from the measured density (root mean square) in 45 oxide glasses and dense films.", "g_per_cm3": 7.26}, "thermal_conductivity": {"method": "Calculated by the harmonic theory of Allen and Feldman, in r²SCAN+rVV10 without spin, by our plane-wave PAW DFT code. That relaxed the cell's atoms again at its volume, to 0.003 eV/Å, and found its force constants by perturbation theory, at 500 eV and Γ. They were interpolated to 4×4×4 wavevectors, with the long-ranged forces of the Born charges. A mode's diffusivity sums its couplings to the others by the heat flux, and we gave that sum's delta function a Gaussian's standard deviation of 0.96 meV, which is four spacings of the lower half of the modes. The modes have Bose–Einstein statistics, and the structure is frozen at every temperature. Anharmonicity, the long free paths of sound waves, any electrons' heat and a film's interfaces are left out.", "known_error": "It usually reads low, and it failed its check on films. For about 55 bulk oxide glasses at room temperature, it gave a median 0.8 of the measured value, and 0.65 to 1.1 for eight in ten. About a quarter of those were measured as diffusivities, which we multiplied by our own heat capacities. For 19 oxide and nitride films the median was 0.8 too, but that range was 0.5 to 1.6, and it predicted the changes between one laboratory's films no better than assuming none. In–Zn and In–Ga–Zn oxides read 0.45 to 0.75, and no oxide of Hf or Zr could be checked. Other temperatures are nearly unchecked, and the cold values can be much lower still, as Si₃N₄'s was at 100 K.", "at_300_k_w_per_m_k": 0.816, "along_x_y_and_z_at_300_k_w_per_m_k": [0.81, 0.815, 0.823], "by_temperature_w_per_m_k": {"100 K": 0.455, "150 K": 0.602, "200 K": 0.702, "250 K": 0.77, "300 K": 0.816, "400 K": 0.871, "500 K": 0.9, "600 K": 0.917}}, "dielectric_response": {"method": "Perturbation theory in r²SCAN+rVV10 by our DFT code, on a shifted 2×2×2 mesh, with the ions' part from the harmonic modes at Γ. One soft mode can dominate that part in a cell.", "known_error": "These weren't themselves checked against measurements. In 356 oxide cells both constants were a median 2% above those of a method in VASP, whose static constant erred by about 25% against measured oxides. That one was 1.6 to 1.8 times too high for five of nine films with much La or Zr, and only 0.4 to 0.6 of the four highest measured constants, those of Nb₂O₅, SrTa₂O₆, LaLuO₃ and a bismuth borate.", "electronic_dielectric_constant": 4.5, "static_dielectric_constant": 16.6, "mean_born_charges_e": {"Hf": 4.83, "In": 3.3, "O": -2.23}}, "notes_on_the_results": {"remarks": ["2 of the 6 melts showed Bragg peaks at first, and ended amorphous only when cooled again, faster.", "One melt gave no relaxation. The relaxation stalled."]}, "run_times": ["r²SCAN+rVV10 relaxation, perturbation theory with a field and Allen–Feldman sums in our DFT code (102 atoms): 813 s on 16 vCPUs (AMD EPYC)."]}